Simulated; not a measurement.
{"material": "P4₂/mnm CoGa₃(111) on Immm CsS(010)", "family": "metals on semiconductors and insulators", "design": {"substrate": "CsS", "film": "CoGa3", "fit": 1}, "method": "One abrupt interface between two stoichiometric slabs in vacuum, at 0 K, with the film strained to the substrate. Indices are on the axes of each space group's standard setting. Each crystal was relaxed beforehand in r²SCAN+rVV10 in VASP. The learned potential PET-MAD ranked its faces and endings, and with D3 chose the arrangement, and but for magnetic metals and some other magnets set the film's thinning and inner displacements and each slab's far face, which DFT holds as they are. r²SCAN+rVV10 in our DFT code (PAW, 480 eV, dipole correction) relaxed up to 6 Å on each side of the interface, and the same atoms of each slab alone, for up to three pairs of endings. The values are those of the pair with the highest work of separation less the cost of its two cuts, which is the potential's less what the bare slabs gain in DFT. Band edges are those of the unstrained bulk crystals in HSE06, plus any spin–orbit shift from r²SCAN in VASP, lined up by the atoms' potentials in each slab's middle, and followed to the interface along any field there.", "check_against_measurements": {"summary": "The barriers were compared with published measurements on 249 pairs, whatever face was measured and with a pair's two barriers related by its measured gap, and were 0.45 eV off for electrons and 0.53 for holes (root mean square), with the largest misses on wide gaps. Their differences between two substrates under one metal beat predicting none, though for electrons only narrowly without the gaps of over 5 eV, but those between two metals on one substrate didn't: they were 0.44 eV off against 0.38, though 70% of those measured at 0.2 eV or more had the right sign. The works were compared with those of 62 pairs, mostly from liquid drops on ceramics or glass and then raised by 28% (the median by which the solid metals' calculated surface energies exceed their liquids' measured surface tensions), and were 0.76 J/m² too high on average, most of all on nitrides, SiC and diamond, and their differences were worse than predicting none (1.04 against 0.54 J/m²). The dipole is unchecked. Where two metals' barriers were calculated to differ by 0.65 eV or more, the measured difference was typically a third of that, so a ranking of metals is the calculation's, and may not hold in real contacts. The 25 electron barriers that were calculated at 0.6 eV or less, with 1.5 eV or more for holes, were 0.5 eV too low on average. About a fifth of the library was added after this comparison: most of its magnets, ordered alloys and semimetals, every crystal of over 24 atoms, and those with Pr, Nd or a noble gas. Eleven electron barriers with those metals, seven of them Cr's, were then 0.77 eV off, or 0.43 without Cr on BN, which was 2.2 eV too low. Three more were stopped unfinished.", "properties": {"electron barrier": {"bar": "missed, with an error in a change of substrate of 0.63 eV, against a bar of 0.40 and 1.31 for predicting no change", "least_change_taken_as_resolved": "0.65 eV"}, "hole barrier": {"bar": "missed, with an error in a change of substrate of 0.80 eV, against a bar of 0.40 and 1.71 for predicting no change", "least_change_taken_as_resolved": "0.8 eV"}}, "failed": {"a barrier's change between two metals on one substrate": "an error of 0.44 eV, against a bar of 0.40 and 0.38 for predicting no change", "work of separation": "an error in a change of 1.04 J/m², against a bar of 0.45 and 0.54 for predicting no change"}}, "known_limit": "Against measurements of liquid metals on crystals with a gap, this method's works of separation did worse than predicting no change. They are those of ideal, clean faces, and can be many times the measured ones, above all on diamond, SiC and nitrides. Our DFT code often warns that a k-mesh, which is shifted off Γ, lacks the crystal's symmetry. For 107 bulk crystals with that warning, the HSE06 gaps were within 0.1 eV of VASP's. Its effect on the slabs is untested.", "warnings": ["Nothing tests how far the two crystals would react in time, or whether this interface could be grown. Other faces, endings or oxygen contents can give very different values."], "caution": "Some of these results are doubtful; see the notes after them.", "substrate": {"formula": "CsS", "space_group": "Immm", "lattice_lengths_A": [5.132, 7.331, 8.886], "face": "(010)", "cells_in_the_ending": 1, "outer_planes_before_relaxing": "S, Cs₂ at 1.1 Å, S at 2.1 Å", "on_the_relaxed_bare_face": "each element's outermost atom lies at a depth of 0.0 Å for S and 1.0 Å for Cs", "hse06_gap_eV": 2.7, "r2scan_rvv10_gap_without_spin_orbit_coupling_eV": 1.91, "spin_orbit_coupling_included": true, "bare_ionisation_energy_eV": 4.1, "bare_electron_affinity_eV": 1.4}, "film": {"formula": "CoGa3", "space_group": "P4_2/mnm", "lattice_lengths_A": [6.161, 6.161, 6.355], "face": "(111)", "cells_in_the_ending": 1, "outer_planes_before_relaxing": "CoGa₂, Co₂Ga₃ at 0.9 Å, Ga at 1.1 Å, CoGa₂ at 1.8 Å", "on_the_relaxed_bare_face": "each element's outermost atom lies at a depth of 0.0 Å for Ga and 0.2 Å for Co", "note": "The lattice lengths are the unstrained crystal's, and the bare levels the strained film's.", "bare_work_function_eV": 4.65}, "fit": "2 cells of CoGa₃(111) on 3 of CsS(010), with [1-10] along [001], in 136.8 Å² and 188 atoms; the film is strained by +2.0% and −0.1% in the plane and −0.4% along its normal", "values": {"electron_barrier_eV": 2.15, "hole_barrier_eV": 0.55, "work_of_separation_J_per_m2": 0.66, "shortest_distance_across_A": 2.22, "interface_dipole_eV": 1.1}, "standard_errors": {}, "definitions": {"electron_barrier_eV": "The substrate's conduction edge less the Fermi level.", "hole_barrier_eV": "The Fermi level less the substrate's valence edge.", "work_of_separation_J_per_m2": "The energy to part the interface into two relaxed slabs, with the film still strained.", "shortest_distance_across_A": "The shortest distance between an atom of the substrate and one of the film.", "interface_dipole_eV": "How far joining raises the film's levels against the substrate's, from where a common vacuum level puts them."}, "search": ["the learned potential PET-MAD, with D3's dispersion, relaxed 30 placings of 3 pairs of endings, and has a work of separation of 0.68 J/m² for this one", "CsS ends, before relaxing and in one cell of its face, in S, Cs₂ at 1.1 Å, S at 2.1 Å", "CoGa₃ ends, before relaxing and in one cell of its face, in CoGa₂, Co₂Ga₃ at 0.9 Å, Ga at 1.1 Å, CoGa₂ at 1.8 Å"], "other_endings": ["in the same DFT with CoGa₃ ending in Ga₂, CoGa₂ at 1.0 Å, Co₂Ga₃ at 1.8 Å, Ga at 2.0 Å (the cut goes through a plane of Ga₄, and leaves it partly filled, with Ga₂), which ranks 0.11 J/m² behind: electron barrier 2.10 eV, hole barrier 0.60 eV, dipole +0.98 eV and work of separation 0.63 J/m², with a bare work function of 4.47 eV for CoGa₃ and Co–S nearest across (its joined cell's furthest atom, of Ga, moved 1.36 Å; less sure, for a rearranged joined cell and the start of a reaction or of mixing)", "in the same DFT with CoGa₃ ending in Ga₃, Ga at 0.3 Å, CoGa₂ at 1.1 Å, Co₂Ga₃ at 1.9 Å, which ranks 0.13 J/m² behind: electron barrier 1.80 eV, hole barrier 0.90 eV, dipole +1.19 eV and work of separation 0.53 J/m², with a bare work function of 4.39 eV for CoGa₃ and Ga–S nearest across (its joined cell's furthest atom, of S, moved 1.21 Å; less sure, for a rearranged joined cell and the start of a reaction or of mixing)"], "bonding": "shortest distance across 2.22 Å (Co–S, the film's atom first); contacts within 1.17 times their covalent radii and 0.7 Å of both atoms' shortest: Co–S 2.2 per nm² at 2.22–2.32 Å, Ga–S 2.2 per nm² at 2.28–2.45 Å, Ga–Cs 6.6 per nm² at 3.55–4.28 Å, Co–Cs 2.2 per nm² at 3.83–4.08 Å", "structure": {"cell_A": [[0.0, 8.886, 0.0], [-15.395, 0.0, 0.0], [0.0, 0.0, 46.08]], "symbols": "S Cs Cs S S Cs Cs S S Cs Cs S S Cs Cs S S Cs Cs S S Cs Cs S S Cs Cs S S Cs Cs S S Cs Cs S S Cs Cs S S Cs Cs S S Cs Cs S S Cs Cs S S Cs Cs S S Cs Cs S Ga Ga Ga Ga Ga Ga Co Ga Co Co Ga Ga Ga Co Ga Ga Ga Ga Ga Ga Ga Ga Co Ga Co Co Ga Ga Ga Co Ga Ga Ga Ga Ga Ga Ga Ga Co Ga Co Co Ga Ga Ga Co Ga Ga Ga Ga Ga Ga Ga Ga Co Ga Co Co Ga Ga Ga Co Ga Ga Ga Ga Ga Ga Ga Ga Co Ga Co Co Ga Ga Ga Co Ga Ga Ga Ga Ga Ga Ga Ga Co Ga Co Co Ga Ga Ga Co Ga Ga Ga Ga Ga Ga Ga Ga Co Ga Co Co Ga Ga Ga Co Ga Ga Ga Ga Ga Ga Ga Ga Co Ga Co Co Ga Ga Ga Co Ga Ga", "substrate_atoms": 60, "positions_from_the_learned_potential_A": [[-7.69, 4.45, 6.93], [-10.26, 6.44, 7.86], [-10.25, 2.44, 7.86], [-7.69, 4.44, 9.05], [-10.26, 8.88, 10.44], [-7.7, 2.08, 11.55], [-7.69, 6.81, 11.55], [-10.26, 8.89, 12.56], [-7.7, 4.44, 14.12], [-10.26, 6.54, 15.17], [-10.26, 2.35, 15.17], [-7.7, 4.44, 16.22], [-10.26, 0.0, 17.78], [-7.63, 2.19, 19.0], [-7.69, 6.83, 18.91], [-10.27, 0.05, 19.89], [-8.05, 4.92, 21.86], [-10.82, 6.93, 22.69], [-10.29, 2.37, 22.62], [-7.21, 4.09, 23.62], [-2.56, 4.45, 6.93], [-5.12, 6.44, 7.86], [-5.12, 2.44, 7.86], [-2.56, 4.44, 9.05], [-5.13, 8.88, 10.44], [-2.56, 2.08, 11.55], [-2.56, 6.81, 11.55], [-5.13, 8.89, 12.56], [-2.57, 4.44, 14.12], [-5.13, 6.54, 15.17], [-5.13, 2.35, 15.17], [-2.57, 4.44, 16.22], [-5.13, 0.0, 17.78], [-2.58, 2.06, 18.74], [-2.58, 6.78, 18.79], [-5.14, 0.04, 19.9], [-2.61, 4.35, 21.08], [-4.97, 6.42, 22.29], [-4.27, 2.2, 23.01], [-2.65, 5.23, 24.56], [-12.82, 4.45, 6.93], [-15.39, 6.44, 7.86], [-15.39, 2.44, 7.86], [-12.82, 4.44, 9.05], [-15.39, 8.88, 10.44], [-12.83, 2.08, 11.55], [-12.82, 6.81, 11.55], [0.0, 8.89, 12.56], [-12.83, 4.44, 14.12], [0.0, 6.54, 15.17], [0.0, 2.35, 15.17], [-12.83, 4.44, 16.22], [0.0, 0.0, 17.78], [-12.85, 2.07, 18.82], [-12.83, 6.76, 18.85], [-15.36, 8.81, 19.88], [-12.86, 4.31, 21.52], [-0.29, 6.42, 22.36], [-0.12, 2.41, 22.18], [-13.05, 4.61, 23.64], [-10.41, 0.85, 39.15], [-9.14, 3.08, 38.84], [-9.15, 7.49, 38.84], [-0.37, 0.84, 38.5], [-11.61, 6.65, 37.78], [-11.61, 3.94, 37.78], [-13.53, 5.29, 37.56], [-8.19, 0.85, 37.32], [-10.28, 2.18, 36.89], [-10.28, 8.4, 36.89], [-14.18, 7.56, 37.3], [-14.18, 3.03, 37.29], [-12.3, 0.85, 36.91], [-14.6, 0.85, 36.38], [-8.93, 3.91, 36.05], [-8.94, 6.66, 36.05], [-13.18, 5.28, 35.34], [-11.54, 7.57, 35.16], [-11.52, 3.02, 35.15], [-9.71, 0.85, 35.01], [-14.1, 2.22, 34.42], [-14.1, 8.36, 34.42], [-8.42, 5.29, 34.07], [-10.72, 5.31, 33.6], [-12.74, 6.67, 33.4], [-12.72, 3.91, 33.38], [-8.88, 7.51, 33.39], [-8.88, 3.07, 33.39], [-14.74, 5.27, 33.18], [-9.33, 0.84, 32.71], [-11.36, 8.35, 32.47], [-11.39, 2.15, 32.49], [-7.97, 5.26, 31.78], [-13.96, 3.07, 31.6], [-13.96, 7.51, 31.6], [-12.26, 5.31, 31.42], [-8.87, 2.23, 30.73], [-8.82, 8.43, 30.71], [-10.9, 0.85, 30.53], [-13.18, 0.84, 30.07], [-7.48, 6.67, 29.84], [-7.48, 3.91, 29.82], [-11.34, 3.08, 29.8], [-11.32, 7.51, 29.77], [-9.5, 5.29, 29.55], [-11.79, 5.29, 29.13], [-13.82, 3.89, 28.76], [-13.81, 6.69, 28.81], [-10.58, 0.86, 28.24], [-8.7, 3.0, 28.07], [-8.73, 7.6, 28.11], [-14.65, 0.87, 27.86], [-11.33, 6.65, 26.99], [-11.4, 3.88, 27.0], [-13.32, 5.31, 26.91], [-7.96, 0.86, 26.23], [-9.97, 2.15, 26.38], [-9.96, 8.45, 26.39], [-13.69, 7.47, 25.93], [-13.61, 3.2, 25.53], [-11.99, 0.86, 25.8], [-14.36, 0.84, 25.61], [-8.8, 3.95, 25.49], [-8.68, 6.7, 25.58], [-2.71, 5.29, 39.15], [-1.44, 7.53, 38.84], [-1.45, 3.05, 38.84], [-8.07, 5.29, 38.5], [-3.91, 2.2, 37.78], [-3.91, 8.38, 37.78], [-5.83, 0.85, 37.56], [-0.49, 5.29, 37.32], [-2.58, 6.62, 36.89], [-2.58, 3.96, 36.89], [-6.48, 3.11, 37.3], [-6.48, 7.48, 37.29], [-4.6, 5.29, 36.91], [-6.91, 5.29, 36.38], [-1.23, 8.36, 36.05], [-1.24, 2.22, 36.05], [-5.48, 0.84, 35.34], [-3.84, 3.12, 35.16], [-3.83, 7.46, 35.15], [-2.01, 5.29, 35.01], [-6.4, 6.67, 34.42], [-6.4, 3.92, 34.42], [-0.72, 0.85, 34.07], [-3.03, 0.87, 33.6], [-5.04, 2.23, 33.4], [-5.02, 8.35, 33.38], [-1.18, 3.07, 33.39], [-1.18, 7.51, 33.39], [-7.04, 0.83, 33.18], [-1.63, 5.29, 32.71], [-3.66, 3.91, 32.47], [-3.69, 6.59, 32.49], [-0.27, 0.82, 31.78], [-6.26, 7.51, 31.6], [-6.26, 3.06, 31.6], [-4.56, 0.87, 31.42], [-1.17, 6.67, 30.73], [-1.13, 3.98, 30.71], [-3.2, 5.29, 30.51], [-5.49, 5.29, 30.06], [-15.17, 2.23, 29.83], [-15.18, 8.35, 29.83], [-3.65, 7.52, 29.78], [-3.63, 3.06, 29.77], [-1.79, 0.84, 29.55], [-4.09, 0.84, 29.11], [-6.11, 8.33, 28.78], [-6.12, 2.18, 28.87], [-2.86, 5.3, 28.2], [-1.03, 7.5, 28.07], [-1.06, 3.11, 28.14], [-7.06, 5.34, 27.86], [-3.64, 2.21, 27.01], [-3.66, 8.34, 26.93], [-5.66, 0.84, 26.88], [-0.17, 5.26, 26.46], [-2.19, 6.59, 26.3], [-2.2, 3.97, 26.33], [-6.13, 3.05, 26.2], [-6.11, 7.61, 25.87], [-4.44, 5.35, 26.01], [-6.77, 5.28, 25.58], [-0.9, 8.38, 25.5], [-0.86, 2.21, 25.63]], "relaxed_positions_A": [[-7.69, 4.45, 6.93], [-10.26, 6.44, 7.86], [-10.25, 2.44, 7.86], [-7.69, 4.44, 9.05], [-10.26, 8.88, 10.44], [-7.7, 2.08, 11.55], [-7.69, 6.81, 11.55], [-10.26, 8.89, 12.56], [-7.7, 4.44, 14.12], [-10.26, 6.54, 15.17], [-10.26, 2.35, 15.17], [-7.7, 4.44, 16.22], [-10.26, 0.0, 17.78], [-7.63, 2.18, 18.96], [-7.69, 6.82, 18.91], [-10.27, 0.05, 19.9], [-8.09, 5.03, 21.98], [-10.95, 7.04, 22.68], [-10.32, 2.4, 22.58], [-7.2, 4.09, 23.65], [-2.56, 4.45, 6.93], [-5.12, 6.44, 7.86], [-5.12, 2.44, 7.86], [-2.56, 4.44, 9.05], [-5.13, 8.88, 10.44], [-2.56, 2.08, 11.55], [-2.56, 6.81, 11.55], [-5.13, 8.89, 12.56], [-2.57, 4.44, 14.12], [-5.13, 6.54, 15.17], [-5.13, 2.35, 15.17], [-2.57, 4.44, 16.22], [-5.13, 0.0, 17.78], [-2.58, 2.07, 18.71], [-2.59, 6.78, 18.75], [-5.13, 0.05, 19.9], [-2.69, 4.36, 21.1], [-4.96, 6.49, 22.32], [-4.31, 2.16, 22.91], [-2.61, 5.21, 24.56], [-12.82, 4.45, 6.93], [-15.39, 6.44, 7.86], [-15.39, 2.44, 7.86], [-12.82, 4.44, 9.05], [-15.39, 8.88, 10.44], [-12.83, 2.08, 11.55], [-12.82, 6.81, 11.55], [0.0, 8.89, 12.56], [-12.83, 4.44, 14.12], [0.0, 6.54, 15.17], [0.0, 2.35, 15.17], [-12.83, 4.44, 16.22], [0.0, 0.0, 17.78], [-12.86, 2.09, 18.8], [-12.83, 6.76, 18.82], [-15.36, 8.81, 19.88], [-12.89, 4.34, 21.52], [-0.33, 6.41, 22.3], [-0.15, 2.42, 22.13], [-13.1, 4.65, 23.63], [-10.41, 0.83, 39.17], [-9.14, 3.07, 38.86], [-9.15, 7.48, 38.86], [-0.38, 0.83, 38.52], [-11.61, 6.64, 37.81], [-11.61, 3.93, 37.8], [-13.53, 5.28, 37.58], [-8.19, 0.84, 37.34], [-10.28, 2.17, 36.91], [-10.28, 8.39, 36.91], [-14.18, 7.55, 37.32], [-14.18, 3.02, 37.31], [-12.3, 0.84, 36.93], [-14.61, 0.84, 36.4], [-8.93, 3.9, 36.07], [-8.94, 6.65, 36.07], [-13.18, 5.27, 35.36], [-11.55, 7.56, 35.18], [-11.53, 3.01, 35.17], [-9.71, 0.84, 35.03], [-14.1, 2.21, 34.44], [-14.1, 8.35, 34.44], [-8.42, 5.28, 34.1], [-10.73, 5.3, 33.63], [-12.74, 6.66, 33.42], [-12.72, 3.9, 33.4], [-8.88, 7.5, 33.41], [-8.88, 3.06, 33.41], [-14.74, 5.26, 33.2], [-9.33, 0.83, 32.73], [-11.36, 8.34, 32.49], [-11.39, 2.14, 32.52], [-7.97, 5.25, 31.8], [-13.96, 3.06, 31.62], [-13.96, 7.5, 31.62], [-12.26, 5.3, 31.44], [-8.87, 2.22, 30.75], [-8.83, 8.42, 30.73], [-10.91, 0.84, 30.52], [-13.2, 0.84, 30.14], [-7.48, 6.66, 29.85], [-7.48, 3.9, 29.82], [-11.32, 3.07, 29.78], [-11.3, 7.49, 29.76], [-9.5, 5.29, 29.58], [-11.8, 5.28, 29.14], [-13.81, 3.88, 28.78], [-13.81, 6.67, 28.82], [-10.58, 0.84, 28.23], [-8.68, 2.97, 28.07], [-8.68, 7.64, 28.11], [-14.67, 0.85, 27.87], [-11.35, 6.63, 26.96], [-11.42, 3.88, 26.96], [-13.33, 5.3, 26.94], [-7.98, 0.85, 26.2], [-9.98, 2.14, 26.39], [-9.96, 8.42, 26.39], [-13.67, 7.45, 25.9], [-13.59, 3.18, 25.53], [-11.98, 0.83, 25.82], [-14.36, 0.82, 25.64], [-8.8, 3.94, 25.5], [-8.71, 6.64, 25.6], [-2.71, 5.28, 39.17], [-1.45, 7.52, 38.86], [-1.45, 3.04, 38.86], [-8.07, 5.28, 38.52], [-3.92, 2.19, 37.81], [-3.91, 8.37, 37.8], [-5.83, 0.84, 37.58], [-0.49, 5.28, 37.34], [-2.58, 6.61, 36.91], [-2.59, 3.95, 36.91], [-6.48, 3.1, 37.32], [-6.48, 7.46, 37.31], [-4.6, 5.28, 36.93], [-6.91, 5.28, 36.4], [-1.24, 8.35, 36.07], [-1.24, 2.21, 36.07], [-5.48, 0.83, 35.36], [-3.85, 3.11, 35.18], [-3.83, 7.45, 35.17], [-2.01, 5.28, 35.03], [-6.4, 6.65, 34.44], [-6.4, 3.91, 34.44], [-0.72, 0.84, 34.1], [-3.03, 0.86, 33.63], [-5.05, 2.22, 33.42], [-5.02, 8.34, 33.4], [-1.19, 3.06, 33.41], [-1.18, 7.5, 33.41], [-7.04, 0.81, 33.2], [-1.64, 5.28, 32.73], [-3.66, 3.9, 32.49], [-3.69, 6.58, 32.52], [-0.28, 0.81, 31.8], [-6.27, 7.5, 31.62], [-6.27, 3.05, 31.62], [-4.56, 0.86, 31.44], [-1.17, 6.66, 30.75], [-1.13, 3.97, 30.73], [-3.2, 5.28, 30.49], [-5.5, 5.28, 30.14], [-15.17, 2.22, 29.85], [-15.18, 8.34, 29.84], [-3.63, 7.51, 29.78], [-3.63, 3.05, 29.76], [-1.8, 0.84, 29.57], [-4.1, 0.83, 29.12], [-6.09, 8.32, 28.81], [-6.14, 2.14, 28.9], [-2.85, 5.28, 28.18], [-0.99, 7.47, 28.05], [-0.99, 3.13, 28.11], [-7.04, 5.32, 27.88], [-3.62, 2.16, 26.98], [-3.66, 8.35, 26.9], [-5.68, 0.82, 26.91], [-0.16, 5.26, 26.42], [-2.19, 6.59, 26.3], [-2.18, 3.95, 26.33], [-6.08, 3.05, 26.24], [-6.13, 7.57, 25.94], [-4.41, 5.33, 25.96], [-6.76, 5.26, 25.61], [-0.86, 8.34, 25.47], [-0.83, 2.19, 25.62]], "largest_force_eV_per_A": 0.043}, "notes_on_the_results": {"warnings": ["The joined cell has rearranged, moving an atom of S in CsS by 1.3 Å, and another search could end elsewhere.", "The crystals have begun to react or mix, and the values include that. These atoms have lost at least half of their shortest bonds to their own crystal, and are bonded to the other: 1 S of CsS (from S to Co).", "The calculated cell of CsS differs in shape from its measured one by over 5%, so the fit and the strains may not be the real crystal's."]}, "run_times": ["structure search with the learned potential PET-MAD and D3 (188 atoms): 484 s on 16 vCPUs (AMD EPYC).", "r²SCAN+rVV10 potentials and edges of a bulk crystal in our DFT code (4 atoms): 5 s on 16 vCPUs (AMD EPYC).", "HSE06 band edges of a bulk crystal in our DFT code (4 atoms): 7 s on 16 vCPUs (AMD EPYC).", "r²SCAN+rVV10 relaxation of a slab in our DFT code, 7 runs (60 to 188 atoms): 94 to 1,844 s each on 16 vCPUs (AMD EPYC, Intel Xeon).", "r²SCAN+rVV10 single point of a slab in our DFT code, 3 runs (188 atoms): 393 to 426 s each on 60 vCPUs (Intel Xeon).", "r²SCAN+rVV10 single point of a slab in our DFT code, 4 runs (60 to 128 atoms): 68 to 226 s each on 16 vCPUs (Intel Xeon)."]}